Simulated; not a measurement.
{"formula": "PdGeSeS2", "space_group": "C2/m", "property": "point defect", "of": {"defect": "N on S's site", "site": ["S", "4i", 0.1294, 0, 0.9646]}, "method": {"name": "DD-RSH-CAM supercell at one k-point, with the atoms held where r²SCAN+rVV10 left them after a search in PBEsol, and corrected for its size", "program": "VASP 6.6.1, with our DFT code for the band gap and the permittivities, and pydefect 0.10.1 for the correction", "known_error": "Four deep acceptors' levels were 0.4 to 1.2 eV deeper than measured."}, "notes": ["VASP then ran DD-RSH-CAM on three of the defect's structures and on the perfect cell, with the atoms held. Those are the states that were stable in r²SCAN or might become so, and the hybrid hasn't tested any other charge. The valence-band top is the perfect cell's highest level, moved by r²SCAN's step from its k-point to the true top, and the gap of 2.5 eV is DD-RSH-CAM's by our DFT code. DD-RSH-CAM's share of exact exchange falls from 100% at short range to 13% at long range, which is the inverse of the crystal's electronic permittivity, and is half way between at 0.4 Å. Where a band edge is made of d levels whose shell isn't full, DD-RSH-CAM's gap can be far too wide: by 1 to 3 eV in the monoxides from MnO to NiO (Liu et al., 2020, J. Phys.: Condens. Matter 32, 015502). In our tests it is 0.7 eV too wide in TiO₂, whose shell is empty, and in LiCoO₂, whose cobalt has no moment, it is 6.5 eV where HSE06 gives 4.2.", "This method has missed carriers that trap themselves on low-spin Co in its oxides, so it may miss one on Pd here, and a level near a band edge may in truth be deeper.", "Only the nearest neighbours are listed, so longer bonds may be left out.", "The remaining notes are on the crystal's structure and ground state.", "The gap in r²SCAN+rVV10 is typically 20 to 30% too narrow, by our tests."], "caution": "Some of these results are doubtful; see the notes after them.", "structure": {"cell": {"a": 14.324, "b": 3.502, "c": 9.364, "beta": 107.33}, "sites": [["Pd", "4i", 0.1174, 0, 0.4823], ["Ge", "4i", 0.4152, 0, 0.1904], ["Se", "4i", 0.4118, 0, 0.7071], ["S", "4i", 0.1294, 0, 0.9646], ["S", "4i", 0.3251, 0, 0.3476]], "relaxed_in": "r²SCAN+rVV10", "starting_structure": "a calculated one from the Open Quantum Materials Database"}, "values": {"host_band_gap_eV": 2.48, "stable_charges": [0, -1], "transition_levels": [{"charges": "0/-1", "above_valence_band_eV": 1.16, "below_conduction_band_eV": 1.32}]}, "ground_state": {"method": "r²SCAN+rVV10", "program": "our DFT code", "energy_above_hull_meV_per_atom": 2, "magnetic_order": "none"}, "notes_on_the_results": {"notes": ["Charges from +1 to −1 were calculated, in a supercell of 50 atoms whose images lie 10.1 Å apart. There, at one mean-value k-point, away from Γ, VASP relaxed nine defect structures with PBEsol, and then, with r²SCAN+rVV10, the best at each charge that the defect held. A relaxation stops, often at its first step in the second functional, once it is predicted to gain under 4 meV more in the first or 8 meV in the second, and that gain is counted. One that runs out of steps may have up to 50 meV left. The size correction (after Kumagai and Oba) uses a static permittivity of 6.4 to 11.7 by axis. Of two sites it is on the one that is lowest at a charge of −1, by 0.33 eV in PBEsol. Its other charges were started only there, and on another site its levels may differ.", "As the Fermi level rises through the gap, the defect's charge goes from 0 to −1. (0/−1) lies 1.16 eV above the valence-band top and 1.32 eV below the conduction-band bottom. No positive state was found to be stable in the gap.", "Counting from the valence-band top, the study from r²SCAN+rVV10's energies, in HSE06's gap of 2.0 eV, has (0/−1) at 0.79 eV. That puts (0/−1) 1.25 eV below HSE06's conduction-band bottom.", "At a charge of −1, it has 2 Ge at 1.81 Å, where S had 2 Ge at 2.24 Å, and lies 0.4 Å off the site. At a charge of 0, with one unpaired electron and 76% of the atoms' spin on one N, it has 2 Ge at 1.85 Å, where S had 2 Ge at 2.24 Å, and lies 0.5 Å off the site.", "At a charge of 0, DD-RSH-CAM leaves a force of 1.0 eV/Å, net of any in the perfect cell, on an atom, so that state might gain up to some tenths of an eV by relaxing."]}, "run_times": {"this_property": ["Our DFT code, r²SCAN DFPT permittivity and Born charges with their ground state (10 atoms, 60 k-points, further k-points of its own for the field's response): 25 s on 16 vCPUs (AMD EPYC).", "Our DFT code, RPA@r²SCAN dielectric matrix at one q-point with its ground state (10 atoms, 3 k-points, 935 empty bands, 150 eV screening cutoff): 9 s on 16 vCPUs (AMD EPYC).", "Our DFT code, DD-RSH-CAM single point (10 atoms, 60 k-points): 55 s on 16 vCPUs (AMD EPYC).", "Our DFT code, DD-RSH-CAM's screened stand-in single point with band energies (10 atoms, 60 k-points, bands at 5 k-points): 2.1 min on 16 vCPUs (AMD EPYC).", "Our DFT code, r²SCAN single point, 2 runs (10 atoms): 11 s (60 k-points) and 23 s (225 k-points) on 4 vCPUs (AMD EPYC).", "Our DFT code, r²SCAN single point with band energies (10 atoms, 60 k-points, bands at 104 k-points): 9 s on 16 vCPUs (AMD EPYC).", "Our DFT code, r²SCAN single point with band energies, 2 runs (10 atoms, 60 k-points): 13 s (bands at 26 k-points) and 16 s (bands at 32 k-points) on 4 vCPUs (AMD EPYC).", "Our DFT code, HSE06 single point with band energies (10 atoms, 60 k-points, bands at 5 k-points): 2.2 min on 16 vCPUs (Intel Xeon).", "Our DFT code, r²SCAN single point with band energies (10 atoms, 96 k-points, bands at 4 k-points): 10 s on 4 vCPUs (Intel Xeon).", "Our DFT code, r²SCAN DFPT Γ-point phonons, permittivity and Born charges with their ground state (10 atoms, 60 k-points, further k-points of its own for the field's response): 56 s on 16 vCPUs (Intel Xeon).", "pydefect, finite-size charge corrections, 17 runs: 2 to 3 s each on 4 vCPUs (Intel Xeon), summing to 39 s.", "Its runs, timed or not, include those on the perfect crystal, and the semilocal search for the defect's structures."]}}